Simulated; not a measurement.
{"formula": "Mg7ZnIn12", "space_group": "P-1", "property": "relaxed structure and formation energy", "method": {"name": "r²SCAN", "program": "dft", "known_error": "On alloys and other crystals with few anions or none in our tests, it missed measured formation enthalpies by 0.05 eV per atom and volumes by 1.5% on average. Its competing phases and elements may have used any of our builds. Put on one zero, their energies agreed within 0.13 meV per atom in nine of ten, but about one magnetic run in fifty ended in another state."}, "notes": ["The hull is built from a list of measured and predicted phases of these elements, in the same method. Most of those were relaxed by a learned potential and then loosely by DFT, which in a few left the potential's cell as it was.", "The states at the Fermi level are averaged over about 0.1 eV.", "A label such as Mg1 counts that element's sites, in the structure's order.", "The crystal's structure is within 0.1 Å of space group R-3.", "The formation energy is relative to hcp Mg, hcp Zn and tetragonal In.", "Our list of phases has no other structure of this formula, so none was compared."], "values": {"formation_energy_eV_per_atom": -0.052, "energy_above_hull_meV_per_atom": 60, "cohesive_energy_eV_per_atom": 2.16, "band_gap_eV": 0.0, "states_at_fermi_level_per_eV_per_atom": 0.41, "unenhanced_sommerfeld_coefficient_mJ_per_K2_per_mol_of_atoms": 0.96, "density_g_per_cm3": 5.47, "volume_Å3_per_atom": 24.49, "magnetic_order": "none", "dimensions_of_bonding": 3, "is_polar": false, "nearest_neighbours_Å": {"Mg–Zn": 2.74, "Mg–In": 3.01}, "neighbours": {"Mg1": "2 Zn at 2.97 Å, 6 Mg (2 at 3.22 and 4 at 3.24 Å) and 6 In at 3.36 Å", "Mg2, Mg3 and Mg4": "1 Zn at 2.74 to 2.75 Å, 7 In at 3.01 to 3.14 Å and 3 Mg at 3.22 to 3.26 Å", "Zn": "8 Mg (2 at 2.74, 4 at 2.75 and 2 at 2.97 Å) [cube]", "In1 and In2": "5 Mg at 3.01 to 3.36 Å and 6 In at 3.03 to 3.76 Å", "In3, In4 and In6": "3 Mg at 3.01 to 3.05 Å and 6 In at 3.03 to 3.60 Å", "In5": "5 Mg at 3.01 to 3.36 Å and 6 In (3 at 3.04 to 3.29 and 3 at 3.69 to 3.76 Å)"}, "shortest_distances_of_other_pairs_Å": {"Zn–In": 3.77}, "lowest_mixture_of_other_formulas": [{"formula": "Mg2In5", "space_group": "P4/mbm", "share_of_atoms": 0.5, "formation_energy_eV_per_atom": -0.096, "structure_is_by_analogy": true}, {"formula": "Mg3In4", "space_group": "Cmmm", "share_of_atoms": 0.425, "formation_energy_eV_per_atom": -0.123, "structure_is_by_analogy": true}, {"formula": "MgZn2", "space_group": "P6_3/mmc", "share_of_atoms": 0.075, "formation_energy_eV_per_atom": -0.165, "structure_is_from": "the Materials Project"}], "energy_above_that_mixture_meV_per_atom": 60}, "structure": {"cell": {"a": 5.938, "b": 9.953, "c": 9.966, "alpha": 116.04, "beta": 101.22, "gamma": 101.92}, "sites": [["Mg", "1a", 0, 0, 0], ["Mg", "2i", 0.1614, 0.7754, 0.7116], ["Mg", "2i", 0.3852, 0.9355, 0.2238], ["Mg", "2i", 0.4493, 0.2886, 0.0637], ["Zn", "1d", 0.5, 0, 0], ["In", "2i", 0.018, 0.6393, 0.9241], ["In", "2i", 0.0934, 0.0757, 0.7149], ["In", "2i", 0.1744, 0.4452, 0.624], ["In", "2i", 0.273, 0.8224, 0.4461], ["In", "2i", 0.378, 0.2845, 0.3603], ["In", "2i", 0.4511, 0.6247, 0.1802]], "relaxed_in": "r²SCAN", "before_relaxation": {"source": "a calculated one from the Alexandria database", "space_group": "P-1", "cell": {"a": 5.974, "b": 9.995, "c": 10.025, "alpha": 114.46, "beta": 100.71, "gamma": 102.57}, "sites": [["Mg", "1a", 0, 0, 0], ["Mg", "2i", 0.1644, 0.7789, 0.7164], ["Mg", "2i", 0.3832, 0.9361, 0.2222], ["Mg", "2i", 0.4491, 0.2879, 0.0643], ["Zn", "1d", 0.5, 0, 0], ["In", "2i", 0.0182, 0.6391, 0.9305], ["In", "2i", 0.0918, 0.0737, 0.7118], ["In", "2i", 0.1553, 0.4471, 0.6231], ["In", "2i", 0.2852, 0.8261, 0.4494], ["In", "2i", 0.3791, 0.2919, 0.3672], ["In", "2i", 0.4626, 0.6255, 0.1858]]}}, "notes_on_the_results": {"notes": ["DFT reaches this structure both by itself and after a learned potential has taken the relaxation's first steps. No distortion of lower symmetry was looked for, except any that an order of spins or orbitals brings, so the crystal may be unstable against one.", "No moments survive from a start with parallel spins."]}, "run_times": {"relaxation_and_ground_state": ["The learned potential PET-MAD, first guess at the structure, which DFT may not use (20 atoms): 18 s on 4 vCPUs (Intel Xeon).", "r²SCAN single point, 4 runs (20 atoms): from 11 s (96 k-points, light settings) to 48 s (96 k-points, spin-polarised, light settings) on 16 vCPUs, summing to 97 s.", "r²SCAN relaxation, 6 runs (20 atoms): from 23 s (45 k-points, 4 steps) to 1.8 min (96 k-points, 9 steps) on 16 vCPUs (Intel Xeon), summing to 7.3 min.", "r²SCAN single point with band energies (20 atoms, 112 k-points, bands at 326 k-points): 34 s on 16 vCPUs (AMD EPYC).", "Together these used 2.5 vCPU-hours."]}}